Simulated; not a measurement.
{"formula": "AgAuAl2Te4", "space_group": "I-42m", "property": "Mössbauer parameters", "of": {"nucleus": "197Au"}, "method": {"name": "r²SCAN+rVV10", "program": "dft", "known_error": "Those of linear gold(I) were 11 to 38% too small, and those of square-planar gold(III) up to 1.9 mm/s off, most of all where the measured one is near zero."}, "notes": ["Spin–orbit coupling is left out, which can move the gradients at and beside Au and Te. In our tests it moved some heavy elements' by next to nothing, and Bi's in Bi₂Se₃ by over half.", "The remaining notes are on the crystal's structure and ground state.", "r²SCAN+rVV10 puts Cu's and Ag's filled d levels too high, so such a compound's gap is typically 0.6 to 1.1 eV too narrow, and can close.", "With spin–orbit coupling a gap in r²SCAN+rVV10 is usually too narrow, so it needn't be nearer the real one than the gap without."], "structure": {"cell": {"a": 6.105, "c": 12.846}, "sites": [["Ag", "2a", 0, 0, 0], ["Au", "2b", 0, 0, 0.5], ["Al", "4d", 0, 0.5, 0.25], ["Te", "8i", 0.2482, 0.2482, 0.3694]], "relaxed_in": "r²SCAN+rVV10", "starting_structure": "a calculated one from the Alexandria database"}, "values": {"sites": {"Au": {"isomer_shift_mm_per_s": null, "quadrupole_splitting_mm_per_s": -0.67, "Vzz_1e21_V_per_m2": -6.34, "asymmetry": 0, "Vzz_axis": "along c"}}}, "ground_state": {"method": "r²SCAN+rVV10", "program": "dft", "energy_above_hull_meV_per_atom": 53, "magnetic_order": "none"}, "notes_on_the_results": {"notes": ["The parameters are for atoms at rest. Velocities are for the γ ray of 77.3 keV. The splitting has the sign of eQVzz, for the ground level's tabulated quadrupole moment Q of +547 mb (Stone, IAEA, INDC(NDS)-0833, 2021).", "At Au the isomer shift comes out as −0.99 mm/s.", "By Löwdin's projections in the DFT code, Au's d orbitals hold 9.83 electrons, and dxy + dx²−y² − (dxz + dyz)/2 − dz² is 0.00, with z along the axis of Vzz. These counts move charge from anions to cations, so they compare only between sites with like neighbours, and to about 0.03 electron. A positive imbalance makes Vzz more positive, but uneven p orbitals, which aren't counted, often outweigh it.", "The isomer shift is against a source in Pt, from the density at the nucleus by a straight line that is fitted to the measured shifts of 12 sites. It misses those by nearly a fifth of their range, so the shift isn't given as a value."]}, "run_times": {"this_property": ["r²SCAN+rVV10 single point with electric field gradients (8 atoms, 144 k-points): 21 s on 4 vCPUs (Intel Xeon).", "r²SCAN+rVV10 single point (8 atoms, 144 k-points): 14 s on 4 vCPUs (AMD EPYC).", "Together these used 2.3 vCPU-minutes."]}}